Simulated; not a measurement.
{"material": "amorphous Sm₀.₈Sc₀.₂O₁.₅ on 4H-SiC", "family": "amorphous insulators on GaN and silicon carbide", "design": {"channel": "4H-SiC", "host": "Sm", "guest": "Sc", "share": 0.2, "nitrogen": 0}, "what": "one periodic stack of amorphous Sm₀.₈Sc₀.₂O₁.₅ and 4H-SiC(0001), with two interfaces", "formula": "Sc7Sm29C120H24O66Si120", "method": "Quenched from the melt with the learned potential PET-MAD, and partly relaxed in r²SCAN (our DFT code) with the channel's inner planes held. The barriers use this stack's line-up, HSE06 edges for the channel, and dielectric-dependent PBE0 edges for the vibrating glass. The channel is two mirrored halves, whose backs are capped with hydrogen and face each other across a gap.", "check_against_measurements": {"summary": "Barriers for holes were compared with 18 photoemission values from three groups, mostly of simple oxides on GaN. A change of insulator within one group's values was 0.63 eV off, against 1.03 eV for predicting no change, but among the metal oxides alone it was hardly better than predicting no change. Barriers for electrons failed the same check (1.6 eV off, no better than no change), and oxynitrides, the interface's own dipole and the other properties are unchecked.", "properties": {"barrier for holes": {"bar": "missed, with an error in a change of 0.63 eV, where 0.5 was allowed and predicting no change gives 1.03", "least_change_taken_as_resolved": "0.65 eV"}}, "failed": {"barrier for electrons": "an error in a change of 1.63 eV, against a bar of 0.50 and 1.60 for predicting no change"}}, "known_limit": "Against 12 measured cases on GaN and SiC, ten of this method's conduction edges were within about 0.8 eV, as often high as low. MgO's was about 3 eV too low, and that of an oxide of Al and Ti 1.5 eV too high. So a change in the barrier for electrons between insulators was no better than predicting none. Where our DFT code holds a lanthanide's 4f shell in the core, it uses pslibrary's PAW files with an added f projector. That projector was set by agreement with VASP, so a repeat in VASP isn't wholly independent.", "caveats": ["The learned potential treated Sm as Y. DFT has Sm with its 4f shell in the core, so the edges leave out any 4f levels.", "By our own rule, a cell is partly crystallised if its cations' strongest Bragg peak is over half a perfect crystal's. Glassy ones have 0.15 to 0.4 of it, and some lie between.", "The hybrid's gaps of these glasses can miss those of real films by about 2 eV either way. Silica's is 9.9 eV against a measured 8.9 (Afanas'ev and Stesmans, 2000), and MgO's barriers on GaN are 2.3 eV for holes and 0.1 for electrons, against a measured 1.2 and 2.8 (Supardan and colleagues, 2019)."], "caution": "Some of these results are doubtful; see the notes after them.", "quench_ps": 13.8, "partly_crystallised": false, "strongest_bragg_peak_of_the_cations": 0.443, "barriers_ev": {"electrons": -0.368, "holes": 2.694}, "r2scan_gap_at_one_k_point_ev": 2.001, "largest_force_left_ev_angstrom": 0.126, "structure_from_learned_potential": {"lattice_angstrom": [[9.228, 5.328, 0.0], [-9.228, 5.328, 0.0], [0.0, 0.0, 44.874]], "sites_fractional": [["Si", 0.0018, 0.5067, 0.6123], ["Si", 0.1683, 0.8373, 0.6104], ["Si", 0.9988, 0.9989, 0.6112], ["Si", 0.1692, 0.3366, 0.6114], ["Si", 0.3363, 0.6721, 0.6113], ["Si", 0.3327, 0.1719, 0.6106], ["Si", 0.5, 0.4996, 0.6117], ["Si", 0.6649, 0.8336, 0.6105], ["Si", 0.4992, 0.0027, 0.61], ["Si", 0.6643, 0.3343, 0.6104], ["Si", 0.8339, 0.6702, 0.6113], ["Si", 0.8303, 0.1668, 0.6119], ["C", 0.1676, 0.6694, 0.5971], ["C", 0.3334, 0.0045, 0.5966], ["C", 0.165, 0.1686, 0.597], ["C", 0.3346, 0.5025, 0.5974], ["C", 0.5007, 0.8366, 0.5963], ["C", 0.4991, 0.3353, 0.5964], ["C", 0.6658, 0.6669, 0.5972], ["C", 0.8326, 0.0016, 0.5973], ["C", 0.6671, 0.1684, 0.5966], ["C", 0.8342, 0.5027, 0.5975], ["C", 0.0003, 0.8344, 0.5966], ["C", 0.9998, 0.3361, 0.5988], ["Si", 0.1665, 0.6668, 0.5549], ["Si", 0.3333, 0.0009, 0.5546], ["Si", 0.1663, 0.167, 0.5548], ["Si", 0.3336, 0.5003, 0.555], ["Si", 0.5001, 0.8338, 0.5545], ["Si", 0.4997, 0.3338, 0.5546], ["Si", 0.6663, 0.6664, 0.5549], ["Si", 0.8331, 0.0004, 0.555], ["Si", 0.667, 0.1668, 0.5546], ["Si", 0.8338, 0.5007, 0.5551], ["Si", 0.9999, 0.8333, 0.5547], ["Si", 0.9998, 0.3338, 0.5554], ["C", 0.1667, 0.5, 0.5407], ["C", 0.3333, 0.8333, 0.5407], ["C", 0.1667, 1.0, 0.5407], ["C", 0.3333, 0.3333, 0.5407], ["C", 0.5, 0.6667, 0.5407], ["C", 0.5, 0.1667, 0.5407], ["C", 0.6667, 0.5, 0.5407], ["C", 0.8333, 0.8333, 0.5407], ["C", 0.6667, 1.0, 0.5407], ["C", 0.8333, 0.3333, 0.5407], ["C", 0.0, 0.6667, 0.5407], ["C", 0.0, 0.1667, 0.5407], ["Si", 0.1667, 0.5, 0.4985], ["Si", 0.3333, 0.8333, 0.4985], ["Si", 0.1667, 1.0, 0.4985], ["Si", 0.3333, 0.3333, 0.4985], ["Si", 0.5, 0.6667, 0.4985], ["Si", 0.5, 0.1667, 0.4985], ["Si", 0.6667, 0.5, 0.4985], ["Si", 0.8333, 0.8333, 0.4985], ["Si", 0.6667, 1.0, 0.4985], ["Si", 0.8333, 0.3333, 0.4985], ["Si", 0.0, 0.6667, 0.4985], ["Si", 0.0, 0.1667, 0.4985], ["C", 0.1667, 0.6667, 0.4844], ["C", 0.3333, 0.0, 0.4844], ["C", 0.1667, 0.1667, 0.4844], ["C", 0.3333, 0.5, 0.4844], ["C", 0.5, 0.8333, 0.4844], ["C", 0.5, 0.3333, 0.4844], ["C", 0.6667, 0.6667, 0.4844], ["C", 0.8333, 0.0, 0.4844], ["C", 0.6667, 0.1667, 0.4844], ["C", 0.8333, 0.5, 0.4844], ["C", 0.0, 0.8333, 0.4844], ["C", 0.0, 0.3333, 0.4844], ["Si", 0.1667, 0.6667, 0.4423], ["Si", 0.3333, 0.0, 0.4423], ["Si", 0.1667, 0.1667, 0.4423], ["Si", 0.3333, 0.5, 0.4423], ["Si", 0.5, 0.8333, 0.4423], ["Si", 0.5, 0.3333, 0.4423], ["Si", 0.6667, 0.6667, 0.4423], ["Si", 0.8333, 0.0, 0.4423], ["Si", 0.6667, 0.1667, 0.4423], ["Si", 0.8333, 0.5, 0.4423], ["Si", 0.0, 0.8333, 0.4423], ["Si", 0.0, 0.3333, 0.4423], ["C", 1.0, 0.5, 0.4285], ["C", 0.1667, 0.8333, 0.4285], ["C", 0.0, 0.0, 0.4285], ["C", 0.1667, 0.3333, 0.4285], ["C", 0.3333, 0.6667, 0.4285], ["C", 0.3333, 0.1667, 0.4285], ["C", 0.5, 0.5, 0.4285], ["C", 0.6667, 0.8333, 0.4285], ["C", 0.5, 1.0, 0.4285], ["C", 0.6667, 0.3333, 0.4285], ["C", 0.8333, 0.6667, 0.4285], ["C", 0.8333, 0.1667, 0.4285], ["Si", 1.0, 0.5, 0.3863], ["Si", 0.1667, 0.8333, 0.3863], ["Si", 0.0, 0.0, 0.3863], ["Si", 0.1667, 0.3333, 0.3863], ["Si", 0.3333, 0.6667, 0.3863], ["Si", 0.3333, 0.1667, 0.3863], ["Si", 0.5, 0.5, 0.3863], ["Si", 0.6667, 0.8333, 0.3863], ["Si", 0.5, 1.0, 0.3863], ["Si", 0.6667, 0.3333, 0.3863], ["Si", 0.8333, 0.6667, 0.3863], ["Si", 0.8333, 0.1667, 0.3863], ["C", 0.1667, 0.6667, 0.3722], ["C", 0.3333, 0.0, 0.3722], ["C", 0.1667, 0.1667, 0.3722], ["C", 0.3333, 0.5, 0.3722], ["C", 0.5, 0.8333, 0.3722], ["C", 0.5, 0.3333, 0.3722], ["C", 0.6667, 0.6667, 0.3722], ["C", 0.8333, 0.0, 0.3722], ["C", 0.6667, 0.1667, 0.3722], ["C", 0.8333, 0.5, 0.3722], ["C", 0.0, 0.8333, 0.3722], ["C", 0.0, 0.3333, 0.3722], ["H", 0.1667, 0.6667, 0.3484], ["H", 0.3333, 0.0, 0.3484], ["H", 0.1667, 0.1667, 0.3484], ["H", 0.3333, 0.5, 0.3484], ["H", 0.5, 0.8333, 0.3484], ["H", 0.5, 0.3333, 0.3484], ["H", 0.6667, 0.6667, 0.3484], ["H", 0.8333, 0.0, 0.3484], ["H", 0.6667, 0.1667, 0.3484], ["H", 0.8333, 0.5, 0.3484], ["H", 0.0, 0.8333, 0.3484], ["H", 0.0, 0.3333, 0.3484], ["Si", 0.003, 0.5027, 0.9998], ["Si", 0.1668, 0.8365, 0.0001], ["Si", 0.9961, 0.0001, 0.9988], ["Si", 0.17, 0.3364, 0.0003], ["Si", 0.3331, 0.6665, 0.0018], ["Si", 0.3336, 0.1694, 0.0009], ["Si", 0.5018, 0.5013, 0.9998], ["Si", 0.6649, 0.8349, 0.9996], ["Si", 0.4992, 0.0029, 0.9989], ["Si", 0.6689, 0.3381, 0.9997], ["Si", 0.8333, 0.6695, 0.9986], ["Si", 0.8313, 0.1675, 0.9986], ["C", 0.167, 0.6695, 0.0144], ["C", 0.3336, 0.0017, 0.0137], ["C", 0.1643, 0.1667, 0.0136], ["C", 0.3346, 0.5005, 0.0148], ["C", 0.4997, 0.8365, 0.0137], ["C", 0.501, 0.335, 0.0144], ["C", 0.6678, 0.6693, 0.0134], ["C", 0.8317, 0.0017, 0.0135], ["C", 0.6662, 0.1682, 0.0133], ["C", 0.8362, 0.5045, 0.0134], ["C", 0.9992, 0.8354, 0.0134], ["C", 0.0001, 0.3338, 0.0131], ["Si", 0.1664, 0.6672, 0.0563], ["Si", 0.3337, 0.0002, 0.056], ["Si", 0.1659, 0.1665, 0.0559], ["Si", 0.3336, 0.4997, 0.0564], ["Si", 0.5003, 0.8344, 0.056], ["Si", 0.5003, 0.3336, 0.0561], ["Si", 0.6671, 0.6671, 0.0557], ["Si", 0.8331, 0.0004, 0.0557], ["Si", 0.6665, 0.1666, 0.0556], ["Si", 0.8339, 0.5011, 0.0557], ["Si", 0.9996, 0.8336, 0.0557], ["Si", 0.9997, 0.3331, 0.0557], ["C", 0.1667, 0.5, 0.07], ["C", 0.3333, 0.8333, 0.07], ["C", 0.1667, 1.0, 0.07], ["C", 0.3333, 0.3333, 0.07], ["C", 0.5, 0.6667, 0.07], ["C", 0.5, 0.1667, 0.07], ["C", 0.6667, 0.5, 0.07], ["C", 0.8333, 0.8333, 0.07], ["C", 0.6667, 1.0, 0.07], ["C", 0.8333, 0.3333, 0.07], ["C", 0.0, 0.6667, 0.07], ["C", 0.0, 0.1667, 0.07], ["Si", 0.1667, 0.5, 0.1122], ["Si", 0.3333, 0.8333, 0.1122], ["Si", 0.1667, 1.0, 0.1122], ["Si", 0.3333, 0.3333, 0.1122], ["Si", 0.5, 0.6667, 0.1122], ["Si", 0.5, 0.1667, 0.1122], ["Si", 0.6667, 0.5, 0.1122], ["Si", 0.8333, 0.8333, 0.1122], ["Si", 0.6667, 1.0, 0.1122], ["Si", 0.8333, 0.3333, 0.1122], ["Si", 0.0, 0.6667, 0.1122], ["Si", 0.0, 0.1667, 0.1122], ["C", 0.1667, 0.6667, 0.1263], ["C", 0.3333, 0.0, 0.1263], ["C", 0.1667, 0.1667, 0.1263], ["C", 0.3333, 0.5, 0.1263], ["C", 0.5, 0.8333, 0.1263], ["C", 0.5, 0.3333, 0.1263], ["C", 0.6667, 0.6667, 0.1263], ["C", 0.8333, 0.0, 0.1263], ["C", 0.6667, 0.1667, 0.1263], ["C", 0.8333, 0.5, 0.1263], ["C", 0.0, 0.8333, 0.1263], ["C", 0.0, 0.3333, 0.1263], ["Si", 0.1667, 0.6667, 0.1683], ["Si", 0.3333, 0.0, 0.1683], ["Si", 0.1667, 0.1667, 0.1683], ["Si", 0.3333, 0.5, 0.1683], ["Si", 0.5, 0.8333, 0.1683], ["Si", 0.5, 0.3333, 0.1683], ["Si", 0.6667, 0.6667, 0.1683], ["Si", 0.8333, 0.0, 0.1683], ["Si", 0.6667, 0.1667, 0.1683], ["Si", 0.8333, 0.5, 0.1683], ["Si", 0.0, 0.8333, 0.1683], ["Si", 0.0, 0.3333, 0.1683], ["C", 1.0, 0.5, 0.1822], ["C", 0.1667, 0.8333, 0.1822], ["C", 0.0, 0.0, 0.1822], ["C", 0.1667, 0.3333, 0.1822], ["C", 0.3333, 0.6667, 0.1822], ["C", 0.3333, 0.1667, 0.1822], ["C", 0.5, 0.5, 0.1822], ["C", 0.6667, 0.8333, 0.1822], ["C", 0.5, 1.0, 0.1822], ["C", 0.6667, 0.3333, 0.1822], ["C", 0.8333, 0.6667, 0.1822], ["C", 0.8333, 0.1667, 0.1822], ["Si", 1.0, 0.5, 0.2244], ["Si", 0.1667, 0.8333, 0.2244], ["Si", 0.0, 0.0, 0.2244], ["Si", 0.1667, 0.3333, 0.2244], ["Si", 0.3333, 0.6667, 0.2244], ["Si", 0.3333, 0.1667, 0.2244], ["Si", 0.5, 0.5, 0.2244], ["Si", 0.6667, 0.8333, 0.2244], ["Si", 0.5, 1.0, 0.2244], ["Si", 0.6667, 0.3333, 0.2244], ["Si", 0.8333, 0.6667, 0.2244], ["Si", 0.8333, 0.1667, 0.2244], ["C", 0.1667, 0.6667, 0.2385], ["C", 0.3333, 0.0, 0.2385], ["C", 0.1667, 0.1667, 0.2385], ["C", 0.3333, 0.5, 0.2385], ["C", 0.5, 0.8333, 0.2385], ["C", 0.5, 0.3333, 0.2385], ["C", 0.6667, 0.6667, 0.2385], ["C", 0.8333, 0.0, 0.2385], ["C", 0.6667, 0.1667, 0.2385], ["C", 0.8333, 0.5, 0.2385], ["C", 0.0, 0.8333, 0.2385], ["C", 0.0, 0.3333, 0.2385], ["H", 0.1667, 0.6667, 0.2623], ["H", 0.3333, 0.0, 0.2623], ["H", 0.1667, 0.1667, 0.2623], ["H", 0.3333, 0.5, 0.2623], ["H", 0.5, 0.8333, 0.2623], ["H", 0.5, 0.3333, 0.2623], ["H", 0.6667, 0.6667, 0.2623], ["H", 0.8333, 0.0, 0.2623], ["H", 0.6667, 0.1667, 0.2623], ["H", 0.8333, 0.5, 0.2623], ["H", 0.0, 0.8333, 0.2623], ["H", 0.0, 0.3333, 0.2623], ["O", 0.7373, 0.2212, 0.8774], ["O", 0.2495, 0.779, 0.8127], ["Sm", 0.0925, 0.2443, 0.8031], ["Sm", 0.0124, 0.1604, 0.6757], ["O", 0.1552, 0.9113, 0.7091], ["Sm", 0.6911, 0.1677, 0.8054], ["O", 0.3283, 0.1706, 0.9646], ["O", 0.064, 0.5476, 0.8558], ["O", 0.4856, 0.2355, 0.9147], ["O", 0.6506, 0.0515, 0.7647], ["O", 0.3397, 0.488, 0.9123], ["Sm", 0.3523, 0.4969, 0.7535], ["O", 0.1449, 0.6484, 0.7096], ["O", 0.8231, 0.1623, 0.6495], ["Sm", 0.6326, 0.9757, 0.679], ["O", 0.8277, 0.1666, 0.9616], ["O", 0.6596, 0.828, 0.6471], ["O", 0.6593, 0.3292, 0.6462], ["O", 0.1139, 0.4345, 0.771], ["O", 0.5013, 0.1884, 0.8162], ["Sm", 0.7782, 0.5596, 0.7521], ["Sc", 0.1895, 0.512, 0.9351], ["O", 0.0203, 0.5121, 0.9633], ["Sm", 0.8113, 0.3661, 0.6785], ["Sm", 0.0096, 0.6704, 0.9338], ["O", 0.2234, 0.7081, 0.9147], ["O", 0.9181, 0.3054, 0.8184], ["O", 0.8021, 0.5632, 0.7033], ["Sc", 0.9593, 0.3342, 0.867], ["O", 0.0618, 0.9923, 0.8199], ["Sm", 0.011, 0.1795, 0.9326], ["O", 0.3604, 0.5028, 0.811], ["O", 0.5008, 0.4925, 0.6486], ["O", 0.6787, 0.3453, 0.9639], ["O", 0.8352, 0.6779, 0.648], ["Sm", 0.2934, 0.8099, 0.7403], ["Sm", 0.4807, 0.3841, 0.8047], ["O", 0.0058, 0.5178, 0.6498], ["O", 0.5662, 0.5124, 0.7636], ["O", 0.1979, 0.1609, 0.9115], ["Sm", 0.2092, 0.5293, 0.6801], ["O", 0.8921, 0.6208, 0.7982], ["Sm", 0.5082, 0.1973, 0.8682], ["Sc", 0.6677, 0.9808, 0.8764], ["O", 0.4553, 0.9537, 0.7099], ["O", 0.7442, 0.3389, 0.7608], ["Sm", 0.3387, 0.0214, 0.6766], ["Sm", 0.2831, 0.0174, 0.9286], ["Sm", 0.6668, 0.198, 0.9323], ["Sm", 0.1403, 0.0531, 0.7432], ["Sm", 0.0807, 0.0419, 0.8717], ["O", 0.4324, 0.7265, 0.7611], ["Sm", 0.6623, 0.6654, 0.6776], ["Sm", 0.8086, 0.8291, 0.929], ["Sm", 0.278, 0.0008, 0.8098], ["O", 0.1178, 0.271, 0.8535], ["Sm", 0.0481, 0.5501, 0.8073], ["O", 0.9805, 0.9969, 0.9621], ["Sc", 0.3758, 0.3292, 0.6825], ["O", 0.6589, 0.8346, 0.963], ["O", 0.9087, 0.8283, 0.7576], ["O", 0.4961, 0.0044, 0.9614], ["O", 0.0137, 0.8411, 0.9046], ["O", 0.1757, 0.3387, 0.6489], ["O", 0.3317, 0.1823, 0.6473], ["O", 0.8407, 0.6795, 0.9614], ["O", 0.4955, 0.0028, 0.6465], ["O", 0.2803, 0.0032, 0.863], ["Sc", 0.8906, 0.8103, 0.8012], ["O", 0.9534, 0.1115, 0.7622], ["O", 0.3155, 0.005, 0.7621], ["O", 0.1742, 0.8455, 0.6468], ["O", 0.7237, 0.1779, 0.7085], ["O", 0.4685, 0.2304, 0.7056], ["O", 0.5041, 0.9862, 0.9006], ["O", 0.1654, 0.8424, 0.9633], ["O", 0.3305, 0.6577, 0.9657], ["O", 0.7022, 0.8018, 0.8009], ["O", 0.5015, 0.495, 0.9639], ["O", 0.4007, 0.6992, 0.858], ["Sm", 0.0189, 0.7239, 0.6818], ["Sm", 0.9126, 0.2802, 0.7441], ["O", 0.6319, 0.8082, 0.9017], ["O", 0.004, 0.3416, 0.7002], ["O", 0.2736, 0.2422, 0.7799], ["Sm", 0.2508, 0.7673, 0.8671], ["Sc", 0.5598, 0.1497, 0.7348], ["Sc", 0.3857, 0.3464, 0.9347], ["O", 0.4799, 0.3823, 0.8543], ["O", 0.9965, 0.9957, 0.6473], ["O", 0.1796, 0.3429, 0.9631], ["O", 0.0158, 0.3681, 0.9103], ["Sm", 0.7247, 0.8958, 0.7545], ["O", 0.8869, 0.0412, 0.8935], ["O", 0.3402, 0.6779, 0.6472], ["O", 0.6048, 0.9786, 0.8344], ["Sm", 0.4754, 0.757, 0.8118], ["Sm", 0.4758, 0.8087, 0.9324], ["Sm", 0.3391, 0.4708, 0.8636], ["O", 0.7158, 0.8583, 0.7066], ["O", 0.3955, 0.5118, 0.7042], ["O", 0.1864, 0.2024, 0.7065]]}, "structure_after_r2scan": {"lattice_angstrom": [[9.228, 5.328, 0.0], [-9.228, 5.328, 0.0], [0.0, 0.0, 44.874]], "sites_fractional": [["Si", 0.0012, 0.5037, 0.6111], ["Si", 0.1666, 0.8323, 0.6091], ["Si", 0.9966, 0.9935, 0.61], ["Si", 0.1681, 0.3332, 0.6118], ["Si", 0.3355, 0.6692, 0.6104], ["Si", 0.3311, 0.17, 0.6097], ["Si", 0.4985, 0.4968, 0.6104], ["Si", 0.664, 0.8327, 0.6096], ["Si", 0.4985, 0.9995, 0.6087], ["Si", 0.6614, 0.3286, 0.6099], ["Si", 0.8293, 0.6643, 0.6097], ["Si", 0.8323, 0.1651, 0.6113], ["C", 0.1672, 0.6665, 0.5962], ["C", 0.332, 0.0022, 0.5963], ["C", 0.1629, 0.1654, 0.5968], ["C", 0.3326, 0.499, 0.5971], ["C", 0.4994, 0.8338, 0.5956], ["C", 0.4981, 0.3324, 0.5957], ["C", 0.6636, 0.6653, 0.5964], ["C", 0.8324, 0.9993, 0.5967], ["C", 0.6672, 0.1653, 0.5962], ["C", 0.8315, 0.4978, 0.597], ["C", 0.9982, 0.8295, 0.5959], ["C", 0.0005, 0.3341, 0.5984], ["Si", 0.1665, 0.6663, 0.5545], ["Si", 0.333, 0.0007, 0.5543], ["Si", 0.1659, 0.1667, 0.5547], ["Si", 0.3329, 0.4995, 0.5549], ["Si", 0.4999, 0.8333, 0.5541], ["Si", 0.4996, 0.3332, 0.5542], ["Si", 0.6658, 0.6662, 0.5545], ["Si", 0.833, 0.0001, 0.5547], ["Si", 0.6672, 0.1664, 0.5544], ["Si", 0.8332, 0.4996, 0.5548], ["Si", 0.9995, 0.8324, 0.5543], ["Si", 0.0002, 0.3334, 0.5553], ["C", 0.1667, 0.5, 0.5407], ["C", 0.3333, 0.8333, 0.5407], ["C", 0.1667, 1.0, 0.5407], ["C", 0.3333, 0.3333, 0.5407], ["C", 0.5, 0.6667, 0.5407], ["C", 0.5, 0.1667, 0.5407], ["C", 0.6667, 0.5, 0.5407], ["C", 0.8333, 0.8333, 0.5407], ["C", 0.6667, 1.0, 0.5407], ["C", 0.8333, 0.3333, 0.5407], ["C", 0.0, 0.6667, 0.5407], ["C", 0.0, 0.1667, 0.5407], ["Si", 0.1667, 0.5, 0.4985], ["Si", 0.3333, 0.8333, 0.4985], ["Si", 0.1667, 1.0, 0.4985], ["Si", 0.3333, 0.3333, 0.4985], ["Si", 0.5, 0.6667, 0.4985], ["Si", 0.5, 0.1667, 0.4985], ["Si", 0.6667, 0.5, 0.4985], ["Si", 0.8333, 0.8333, 0.4985], ["Si", 0.6667, 1.0, 0.4985], ["Si", 0.8333, 0.3333, 0.4985], ["Si", 0.0, 0.6667, 0.4985], ["Si", 0.0, 0.1667, 0.4985], ["C", 0.1667, 0.6667, 0.4844], ["C", 0.3333, 0.0, 0.4844], ["C", 0.1667, 0.1667, 0.4844], ["C", 0.3333, 0.5, 0.4844], ["C", 0.5, 0.8333, 0.4844], ["C", 0.5, 0.3333, 0.4844], ["C", 0.6667, 0.6667, 0.4844], ["C", 0.8333, 0.0, 0.4844], ["C", 0.6667, 0.1667, 0.4844], ["C", 0.8333, 0.5, 0.4844], ["C", 0.0, 0.8333, 0.4844], ["C", 0.0, 0.3333, 0.4844], ["Si", 0.1667, 0.6667, 0.4423], ["Si", 0.3333, 0.0, 0.4423], ["Si", 0.1667, 0.1667, 0.4423], ["Si", 0.3333, 0.5, 0.4423], ["Si", 0.5, 0.8333, 0.4423], ["Si", 0.5, 0.3333, 0.4423], ["Si", 0.6667, 0.6667, 0.4423], ["Si", 0.8333, 0.0, 0.4423], ["Si", 0.6667, 0.1667, 0.4423], ["Si", 0.8333, 0.5, 0.4423], ["Si", 0.0, 0.8333, 0.4423], ["Si", 0.0, 0.3333, 0.4423], ["C", 1.0, 0.5, 0.4285], ["C", 0.1667, 0.8333, 0.4285], ["C", 0.0, 0.0, 0.4285], ["C", 0.1667, 0.3333, 0.4285], ["C", 0.3333, 0.6667, 0.4285], ["C", 0.3333, 0.1667, 0.4285], ["C", 0.5, 0.5, 0.4285], ["C", 0.6667, 0.8333, 0.4285], ["C", 0.5, 1.0, 0.4285], ["C", 0.6667, 0.3333, 0.4285], ["C", 0.8333, 0.6667, 0.4285], ["C", 0.8333, 0.1667, 0.4285], ["Si", 1.0, 0.5, 0.3863], ["Si", 0.1667, 0.8333, 0.3863], ["Si", 0.0, 0.0, 0.3863], ["Si", 0.1667, 0.3333, 0.3863], ["Si", 0.3333, 0.6667, 0.3863], ["Si", 0.3333, 0.1667, 0.3863], ["Si", 0.5, 0.5, 0.3863], ["Si", 0.6667, 0.8333, 0.3863], ["Si", 0.5, 1.0, 0.3863], ["Si", 0.6667, 0.3333, 0.3863], ["Si", 0.8333, 0.6667, 0.3863], ["Si", 0.8333, 0.1667, 0.3863], ["C", 0.1667, 0.6667, 0.3722], ["C", 0.3333, 0.0, 0.3722], ["C", 0.1667, 0.1667, 0.3722], ["C", 0.3333, 0.5, 0.3722], ["C", 0.5, 0.8333, 0.3722], ["C", 0.5, 0.3333, 0.3722], ["C", 0.6667, 0.6667, 0.3722], ["C", 0.8333, 0.0, 0.3722], ["C", 0.6667, 0.1667, 0.3722], ["C", 0.8333, 0.5, 0.3722], ["C", 0.0, 0.8333, 0.3722], ["C", 0.0, 0.3333, 0.3722], ["H", 0.1667, 0.6667, 0.3484], ["H", 0.3333, 0.0, 0.3484], ["H", 0.1667, 0.1667, 0.3484], ["H", 0.3333, 0.5, 0.3484], ["H", 0.5, 0.8333, 0.3484], ["H", 0.5, 0.3333, 0.3484], ["H", 0.6667, 0.6667, 0.3484], ["H", 0.8333, 0.0, 0.3484], ["H", 0.6667, 0.1667, 0.3484], ["H", 0.8333, 0.5, 0.3484], ["H", 0.0, 0.8333, 0.3484], ["H", 0.0, 0.3333, 0.3484], ["Si", 0.0037, 0.5003, 0.0015], ["Si", 0.165, 0.8317, 0.0005], ["Si", 0.9975, 0.9979, 0.9997], ["Si", 0.1711, 0.3352, 0.0016], ["Si", 0.333, 0.6652, 0.003], ["Si", 0.3338, 0.1675, 0.0015], ["Si", 0.5028, 0.5008, 0.0004], ["Si", 0.6661, 0.8336, 1.0], ["Si", 0.4989, 0.0006, 0.9991], ["Si", 0.67, 0.3377, 0.0], ["Si", 0.8339, 0.6672, 0.9994], ["Si", 0.8334, 0.1656, 0.0001], ["C", 0.1672, 0.6678, 0.0153], ["C", 0.3329, 0.9991, 0.0137], ["C", 0.1651, 0.1652, 0.0141], ["C", 0.336, 0.4999, 0.0154], ["C", 0.5007, 0.8353, 0.0139], ["C", 0.5016, 0.3337, 0.0145], ["C", 0.6686, 0.6682, 0.0137], ["C", 0.8327, 0.9995, 0.014], ["C", 0.6666, 0.167, 0.0133], ["C", 0.8366, 0.5027, 0.014], ["C", 0.9995, 0.8334, 0.0138], ["C", 0.001, 0.3319, 0.0142], ["Si", 0.1664, 0.667, 0.0567], ["Si", 0.3334, 0.9996, 0.056], ["Si", 0.1659, 0.1661, 0.0562], ["Si", 0.3339, 0.4996, 0.0567], ["Si", 0.5005, 0.8342, 0.0561], ["Si", 0.5004, 0.3334, 0.0562], ["Si", 0.6672, 0.667, 0.0559], ["Si", 0.8331, 0.9997, 0.056], ["Si", 0.6663, 0.1664, 0.0557], ["Si", 0.8338, 0.5008, 0.056], ["Si", 0.9996, 0.8332, 0.0559], ["Si", 0.9999, 0.3328, 0.0562], ["C", 0.1667, 0.5, 0.07], ["C", 0.3333, 0.8333, 0.07], ["C", 0.1667, 1.0, 0.07], ["C", 0.3333, 0.3333, 0.07], ["C", 0.5, 0.6667, 0.07], ["C", 0.5, 0.1667, 0.07], ["C", 0.6667, 0.5, 0.07], ["C", 0.8333, 0.8333, 0.07], ["C", 0.6667, 1.0, 0.07], ["C", 0.8333, 0.3333, 0.07], ["C", 0.0, 0.6667, 0.07], ["C", 0.0, 0.1667, 0.07], ["Si", 0.1667, 0.5, 0.1122], ["Si", 0.3333, 0.8333, 0.1122], ["Si", 0.1667, 1.0, 0.1122], ["Si", 0.3333, 0.3333, 0.1122], ["Si", 0.5, 0.6667, 0.1122], ["Si", 0.5, 0.1667, 0.1122], ["Si", 0.6667, 0.5, 0.1122], ["Si", 0.8333, 0.8333, 0.1122], ["Si", 0.6667, 1.0, 0.1122], ["Si", 0.8333, 0.3333, 0.1122], ["Si", 0.0, 0.6667, 0.1122], ["Si", 0.0, 0.1667, 0.1122], ["C", 0.1667, 0.6667, 0.1263], ["C", 0.3333, 0.0, 0.1263], ["C", 0.1667, 0.1667, 0.1263], ["C", 0.3333, 0.5, 0.1263], ["C", 0.5, 0.8333, 0.1263], ["C", 0.5, 0.3333, 0.1263], ["C", 0.6667, 0.6667, 0.1263], ["C", 0.8333, 0.0, 0.1263], ["C", 0.6667, 0.1667, 0.1263], ["C", 0.8333, 0.5, 0.1263], ["C", 0.0, 0.8333, 0.1263], ["C", 0.0, 0.3333, 0.1263], ["Si", 0.1667, 0.6667, 0.1683], ["Si", 0.3333, 0.0, 0.1683], ["Si", 0.1667, 0.1667, 0.1683], ["Si", 0.3333, 0.5, 0.1683], ["Si", 0.5, 0.8333, 0.1683], ["Si", 0.5, 0.3333, 0.1683], ["Si", 0.6667, 0.6667, 0.1683], ["Si", 0.8333, 0.0, 0.1683], ["Si", 0.6667, 0.1667, 0.1683], ["Si", 0.8333, 0.5, 0.1683], ["Si", 0.0, 0.8333, 0.1683], ["Si", 0.0, 0.3333, 0.1683], ["C", 1.0, 0.5, 0.1822], ["C", 0.1667, 0.8333, 0.1822], ["C", 0.0, 0.0, 0.1822], ["C", 0.1667, 0.3333, 0.1822], ["C", 0.3333, 0.6667, 0.1822], ["C", 0.3333, 0.1667, 0.1822], ["C", 0.5, 0.5, 0.1822], ["C", 0.6667, 0.8333, 0.1822], ["C", 0.5, 1.0, 0.1822], ["C", 0.6667, 0.3333, 0.1822], ["C", 0.8333, 0.6667, 0.1822], ["C", 0.8333, 0.1667, 0.1822], ["Si", 1.0, 0.5, 0.2244], ["Si", 0.1667, 0.8333, 0.2244], ["Si", 0.0, 0.0, 0.2244], ["Si", 0.1667, 0.3333, 0.2244], ["Si", 0.3333, 0.6667, 0.2244], ["Si", 0.3333, 0.1667, 0.2244], ["Si", 0.5, 0.5, 0.2244], ["Si", 0.6667, 0.8333, 0.2244], ["Si", 0.5, 1.0, 0.2244], ["Si", 0.6667, 0.3333, 0.2244], ["Si", 0.8333, 0.6667, 0.2244], ["Si", 0.8333, 0.1667, 0.2244], ["C", 0.1667, 0.6667, 0.2385], ["C", 0.3333, 0.0, 0.2385], ["C", 0.1667, 0.1667, 0.2385], ["C", 0.3333, 0.5, 0.2385], ["C", 0.5, 0.8333, 0.2385], ["C", 0.5, 0.3333, 0.2385], ["C", 0.6667, 0.6667, 0.2385], ["C", 0.8333, 0.0, 0.2385], ["C", 0.6667, 0.1667, 0.2385], ["C", 0.8333, 0.5, 0.2385], ["C", 0.0, 0.8333, 0.2385], ["C", 0.0, 0.3333, 0.2385], ["H", 0.1667, 0.6667, 0.2623], ["H", 0.3333, 0.0, 0.2623], ["H", 0.1667, 0.1667, 0.2623], ["H", 0.3333, 0.5, 0.2623], ["H", 0.5, 0.8333, 0.2623], ["H", 0.5, 0.3333, 0.2623], ["H", 0.6667, 0.6667, 0.2623], ["H", 0.8333, 0.0, 0.2623], ["H", 0.6667, 0.1667, 0.2623], ["H", 0.8333, 0.5, 0.2623], ["H", 0.0, 0.8333, 0.2623], ["H", 0.0, 0.3333, 0.2623], ["O", 0.7488, 0.2158, 0.8757], ["O", 0.2505, 0.7768, 0.8038], ["Sm", 0.1271, 0.2687, 0.8052], ["Sm", 0.0131, 0.1374, 0.679], ["O", 0.1191, 0.9819, 0.6991], ["Sm", 0.7103, 0.1658, 0.807], ["O", 0.3292, 0.1688, 0.9652], ["O", 0.0433, 0.5491, 0.8561], ["O", 0.4957, 0.2408, 0.9155], ["O", 0.653, 0.0626, 0.7633], ["O", 0.3466, 0.4948, 0.916], ["Sm", 0.3606, 0.4722, 0.7486], ["O", 0.1297, 0.6769, 0.7099], ["O", 0.8315, 0.1614, 0.6486], ["Sm", 0.645, 0.995, 0.678], ["O", 0.834, 0.1634, 0.9633], ["O", 0.6582, 0.8323, 0.6461], ["O", 0.647, 0.3143, 0.6457], ["O", 0.1379, 0.4518, 0.7697], ["O", 0.5239, 0.202, 0.8147], ["Sm", 0.8101, 0.5865, 0.752], ["Sc", 0.1901, 0.5089, 0.9381], ["O", 0.0215, 0.5041, 0.9652], ["Sm", 0.8106, 0.389, 0.6785], ["Sm", 0.9956, 0.6443, 0.9326], ["O", 0.2251, 0.7045, 0.9154], ["O", 0.9393, 0.3058, 0.8212], ["O", 0.7922, 0.5769, 0.7026], ["Sc", 0.9694, 0.3403, 0.868], ["O", 0.0795, 0.0131, 0.8185], ["Sm", 0.0168, 0.1788, 0.933], ["O", 0.3711, 0.4935, 0.8127], ["O", 0.498, 0.4875, 0.6471], ["O", 0.6831, 0.3496, 0.9641], ["O", 0.8199, 0.6619, 0.6461], ["Sm", 0.292, 0.785, 0.7459], ["Sm", 0.5323, 0.417, 0.8061], ["O", 0.0078, 0.516, 0.6481], ["O", 0.5904, 0.5297, 0.7608], ["O", 0.2115, 0.1671, 0.9113], ["Sm", 0.1961, 0.5347, 0.6798], ["O", 0.8751, 0.6385, 0.8048], ["Sm", 0.5224, 0.1956, 0.8685], ["Sc", 0.6712, 0.9765, 0.8762], ["O", 0.4495, 0.9451, 0.7106], ["O", 0.8231, 0.3949, 0.7715], ["Sm", 0.3358, 0.0179, 0.6751], ["Sm", 0.2874, 0.0052, 0.9299], ["Sm", 0.6797, 0.1967, 0.9333], ["Sm", 0.1472, 0.073, 0.7439], ["Sm", 0.0886, 0.0419, 0.8715], ["O", 0.459, 0.7244, 0.7582], ["Sm", 0.6483, 0.6666, 0.678], ["Sm", 0.8131, 0.8237, 0.9291], ["Sm", 0.2952, 0.0189, 0.807], ["O", 0.1321, 0.2811, 0.8571], ["Sm", 0.0233, 0.5416, 0.8057], ["O", 0.986, 0.9939, 0.9628], ["Sc", 0.3697, 0.336, 0.6798], ["O", 0.6629, 0.8346, 0.9632], ["O", 0.925, 0.8378, 0.7585], ["O", 0.4951, 0.0014, 0.9616], ["O", 0.0306, 0.8418, 0.9039], ["O", 0.1761, 0.3321, 0.6496], ["O", 0.328, 0.1832, 0.6466], ["O", 0.8405, 0.6733, 0.9622], ["O", 0.494, 0.999, 0.6451], ["O", 0.2895, 0.0061, 0.8604], ["Sc", 0.8992, 0.8323, 0.8024], ["O", 0.9624, 0.1174, 0.7656], ["O", 0.3197, 0.0029, 0.7573], ["O", 0.1719, 0.8358, 0.6456], ["O", 0.7102, 0.1986, 0.7101], ["O", 0.4452, 0.2251, 0.7064], ["O", 0.5115, 0.9857, 0.9007], ["O", 0.1582, 0.8274, 0.9637], ["O", 0.3274, 0.6558, 0.9671], ["O", 0.709, 0.8167, 0.8024], ["O", 0.5064, 0.4981, 0.9645], ["O", 0.3856, 0.6898, 0.8579], ["Sm", 0.0014, 0.7617, 0.6796], ["Sm", 0.9213, 0.2849, 0.744], ["O", 0.6336, 0.7955, 0.8987], ["O", 0.9912, 0.3397, 0.6981], ["O", 0.3086, 0.249, 0.7804], ["Sm", 0.2375, 0.7649, 0.8676], ["Sc", 0.5299, 0.1298, 0.7338], ["Sc", 0.3945, 0.3431, 0.9366], ["O", 0.517, 0.4001, 0.8562], ["O", 0.9927, 0.9787, 0.6461], ["O", 0.1836, 0.3426, 0.9645], ["O", 0.009, 0.3762, 0.9123], ["Sm", 0.7202, 0.8928, 0.7534], ["O", 0.8865, 0.0366, 0.8933], ["O", 0.3415, 0.6754, 0.6462], ["O", 0.5912, 0.9709, 0.8357], ["Sm", 0.468, 0.7462, 0.811], ["Sm", 0.4749, 0.7945, 0.9314], ["Sm", 0.3597, 0.473, 0.8672], ["O", 0.7681, 0.9037, 0.7042], ["O", 0.4195, 0.5365, 0.7004], ["O", 0.2036, 0.2695, 0.7138]]}, "definitions": "The barrier for holes is the channel's valence edge less the insulator's, and that for electrons is the insulator's conduction edge less the channel's. By our own rule, the glass's valence edge passes over one filled level for every 20 anions, which in oxides usually puts it 0.2 to 0.7 eV under the highest, and with nitrogen can put it further. Its conduction edge passes over up to as many empty levels that are spread over fewer than ten atoms.", "notes_on_the_results": {"caveats": ["Half or more of this design's stacks partly crystallised, so its mean barriers aren't those of a wholly amorphous insulator."]}, "run_times": ["r²SCAN and HSE06 on the channel's crystal in our DFT code (8 atoms): 8 s on 16 vCPUs (Intel Xeon).", "melt, quench and vibrations of the glass with PET-MAD, 6 runs (100 atoms): 2,267 to 2,489 s each on 4 vCPUs (AMD EPYC).", "r²SCAN relaxation of the glass in our DFT code, 6 runs (100 atoms): 123 to 608 s each on 16 vCPUs (AMD EPYC, Intel Xeon).", "levels of the glass in our DFT code, once with HSE06 and twice with dielectric-dependent PBE0, 6 runs (100 atoms): 244 to 701 s each on 16 vCPUs (AMD EPYC, Intel Xeon).", "melt and quench of the insulator on the channel with PET-MAD, 10 runs (270 atoms): 1,084 to 4,039 s each on 16 vCPUs (AMD EPYC).", "r²SCAN relaxation of the stack in our DFT code, 10 runs (366 atoms): 302 to 954 s each on 16 vCPUs (AMD EPYC, Intel Xeon)."]}